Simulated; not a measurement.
{"step": "SiH2Br* → SiHBr* + H*", "face": "tetragonal WSi₂(112)", "about": "Part of a network of reactions for the thermal atomic layer deposition of WSi2 on itself. The slab was cut from the crystal at rev-vdW-DF2's lattice (a = 3.226, c = 7.858 Å), and is 8.4 Å thick, with its lowest 57% of atoms held and Si outermost. In rev-vdW-DF2 it had the lowest surface energy of 19 endings of 9 low-index faces that aren't polar, each in its smallest cell, at chemical potentials midway between those of the film's equilibria with its two neighbouring solids. In rev-vdW-DF2's tests of this slab with Cl, CO and an adatom, a finer k-mesh than the energies' moved an energy of adsorption by up to 0.005 eV (0.3%), a wider cell (where the site was the same) by 0.04 eV (2.4%), and more held layers by 0.09 eV (5.5%), where the percentages are of those energies' mean size. Its outer atoms shift off their symmetric places, in patterns that lie within 0.02 eV a cell of one another. The film is taken to be this form of the crystal, though it may grow in another, or be amorphous.", "method": "Plane-wave PAW DFT in our DFT code. rev-vdW-DF2 made the structures and vibrations, from starts that learned potentials proposed, and r²SCAN+rVV10, optB88-vdW and RPBE are single points on those structures. optB88-vdW is close kin to rev-vdW-DF2, so their agreement shows little, and RPBE has no dispersion, so it binds large fragments too weakly. A star marks what is adsorbed. Each fragment is alone in its cell on a clean face, where a film that grows is crowded and rough. Energies are electronic, with no zero-point energy unless they say so. The slab is W24Si60, with its lowest 48 atoms held, in a cell of 1.24 nm² by 25 Å, with a dipole correction. Its k-mesh is 2×2 shifted for structures and 3×3 for energies, which are extrapolated from a Gaussian smearing of 0.2 eV. Each energy had a search for lower electronic states. rev-vdW-DF2's also tested for a magnet, and the other methods have spin only where it found one. Wavenumbers are with the slab held still, so by the reduced mass the stretch of a bond to one of its atoms is too low, by up to about half where that atom is much the lighter. Reactants and products are each at their lowest found, and apart, from runs that aren't among those timed here. Atoms count as bonded within 1.22 times the sum of their covalent radii plus 0.1 Å, and hollows of different stacking aren't told apart.", "search": "The learned potential PET-MAD began 18 scans and 40 guesses with the bonds half made, and refined the lowest, which it also tried at 24 other places. Another learned potential climbed from 32 copies of the lowest tops. DFT tried 3 of the lowest paths, and a lower one may exist. Moves between sites and conformers are taken to be faster than the step. One calculator jumped between all these structures, which is the likely cause of any warning on its trajectory's energy.", "known_errors": ["Against 15 barriers of small molecules on Ru, Rh, Ir and NiAl, derived from measurements (three are those of functionals that match molecular beams, one of them RPBE), the mean absolute error was 0.41 eV (46% of the mean size) in rev-vdW-DF2, 0.50 (55%) in r²SCAN+rVV10, 0.35 (39%) in optB88-vdW and 0.16 (18%) in RPBE. On average rev-vdW-DF2 put the 7 from the gas 0.56 eV (77%) too low, the 5 splittings on the surface 0.29 eV (31%) too low and the 3 recombinations 0.28 eV (22%) too high. In rev-vdW-DF2, 29 differences between them of over 0.2 eV (0.87 on average) were 58% off, and 86% had the right sign. So rev-vdW-DF2 missed our pass mark (0.2 eV and 25%, with differences under 50% off and 85% right in sign). RPBE met it. Trends between faces are barely tested. No measured case had a halogen, a precursor or a large ligand, or was on Mo or a silicide.", "A random 162 steps were searched again on PET-MAD alone, about three times as hard and from another seed. In rev-vdW-DF2 its top was over 0.1 eV lower (about 14% of a typical barrier) in 24, and that much higher in 11. Only 10 of the lower ones were converged saddles that lead to the products, and those were at most 0.5 eV lower.", "As a test of the program alone, VASP made r²SCAN+rVV10 single points on the same structures for 1099 steps of smaller fragments without spin. Its barriers differed from our DFT code's by a mean 0.004 eV (0.6% of their mean size), and by at most 0.03."], "outcome": "The top is a saddle that was converged on DFT's forces, with a negative curvature along its mode. DFT relaxations from its two sides gave the structures before and after it. Those could stop at 0.05 eV/Å, so either may be a shelf and no true minimum.", "top_above_the_reactants_eV": {"rev-vdW-DF2": 0.49, "r²SCAN+rVV10": 0.57, "optB88-vdW": 0.56, "RPBE": 0.59, "range": "0.10 eV, 18% of their mean size (0.08 eV without RPBE)"}, "reaction_energy_eV": {"rev-vdW-DF2": -0.42, "r²SCAN+rVV10": -0.54, "optB88-vdW": -0.34, "RPBE": -0.29, "range": "0.25 eV, 63% of their mean size (0.20 eV without RPBE)", "signs": "agree"}, "rates": {"about": "By transition-state theory, at kT/h over the highest in free energy of the top and the two sides, with no tunnelling, diffusion or count of equivalent paths. Where two fragments meet, a constant is per site, and is to be multiplied by both coverages. The adsorbate's atoms vibrate harmonically on a rigid slab, with imaginary modes and those under 50 cm⁻¹ raised to that, which understates the entropy of what is loosely bound.", "°C": [200, 300, 400], "forward": {"rev-vdW-DF2_zero_point_change_to_the_top_eV": -0.06, "rev-vdW-DF2_prefactor_over_the_top_at_300_°C_per_s": "8.5e+11", "log10_rate_constant_per_s": {"rev-vdW-DF2": [7.3, 8.1, 8.7], "r²SCAN+rVV10": [6.4, 7.4, 8.1], "optB88-vdW": [6.6, 7.5, 8.2], "RPBE": [6.3, 7.3, 8.0], "range": [1.0, 0.8, 0.7], "range_without_RPBE": [0.9, 0.7, 0.6]}}, "backward": {"rev-vdW-DF2_zero_point_change_to_the_top_eV": -0.04, "rev-vdW-DF2_prefactor_over_the_top_at_300_°C_per_s": "3.0e+12", "log10_rate_constant_per_s": {"rev-vdW-DF2": [3.1, 4.8, 5.9], "r²SCAN+rVV10": [1.1, 3.1, 4.5], "optB88-vdW": [3.3, 4.9, 6.1], "RPBE": [3.6, 5.1, 6.2], "range": [2.5, 2.0, 1.7], "range_without_RPBE": [2.2, 1.8, 1.6]}}}, "in_rev-vdW-DF2": {"apart": {"SiH2Br*": "Si to 1 Si", "H*": "H to 1 Si", "SiHBr*": "Si to 1 Si and 1 W"}, "along_the_path": {"before": {"eV_against_the_top_on_the_structures_mesh": -0.52, "parting_Si1–H2_Å": 1.49, "bonded": "Si to 1 Si"}, "top": {"eV_against_the_top_on_the_structures_mesh": 0.0, "parting_Si1–H2_Å": 1.61, "bonded": "Si to 2 Si"}, "after": {"eV_against_the_top_on_the_structures_mesh": -0.76, "parting_Si1–H2_Å": 3.48, "bonded": "Si to 2 Si; H to 1 Si"}}, "at_the_top": {"bonds_to_the_slab_Å": {"Si1–Si(s)": [2.38, 2.75]}, "own_bonds_Å": {"Si1–H2": 1.61, "Si1–H3": 1.5, "Si1–Br4": 2.28}, "bader_charge_e": -0.21, "bader_charges_e": {"Si1": 1.63, "H2": -0.57, "H3": -0.61, "Br4": -0.65}, "work_function_eV": {"clean": 4.63, "with_it": 4.8}, "largest_move_of_a_slab_atom_Å": 0.43, "wavenumbers_cm-1": "60i 27 66 127 265 363 454 621 800 880 1218 2103", "structure_Å": "Si1 0.00 0.00 1.83; H2 -1.10 1.14 1.54; H3 -0.70 -0.91 2.79; Br4 1.42 1.37 2.97; Si(s) -1.23 -0.68 -0.54; Si(s) 1.23 -1.15 0.15"}}, "doubts": ["Some of these results are doubtful; see the notes after them."], "notes_on_the_results": {"doubts": ["SiHBr* moves distant atoms of the slab by up to 0.46 Å, so its energy may include a change of the face itself.", "The top moves distant atoms of the slab by up to 0.41 Å, so its energy may include a change of the face itself."]}, "run_times": ["a search for a fragment's poses with the learned potential PET-MAD (88 atoms): 192 s on 16 vCPUs (Intel Xeon).", "a search for a step's saddles with the learned potential PET-MAD (88 atoms): 1,348 s on 16 vCPUs (AMD EPYC).", "rev-vdW-DF2 search for a saddle and its ends in our DFT code, with the learned potential PET-MAD choosing the steps (88 atoms): 585 s on 16 vCPUs (AMD EPYC).", "rev-vdW-DF2 relaxation of a slab in our DFT code (84 atoms): 26 s on 16 vCPUs (AMD EPYC).", "rev-vdW-DF2 single point on a slab in our DFT code, with a search for lower electronic states, 3 runs (84 to 88 atoms): 16 to 348 s each on 16 vCPUs (AMD EPYC, Intel Xeon).", "r²SCAN+rVV10 single point on a slab in our DFT code, with a search for lower electronic states, 2 runs (84 to 88 atoms): 82 to 93 s each on 16 vCPUs (AMD EPYC).", "optB88-vdW single point on a slab in our DFT code, with a search for lower electronic states, 2 runs (84 to 88 atoms): 29 to 31 s each on 16 vCPUs (AMD EPYC).", "RPBE single point on a slab in our DFT code, with a search for lower electronic states, 2 runs (84 to 88 atoms): 19 to 25 s each on 16 vCPUs (AMD EPYC).", "searches for saddles and their ends with a learned potential, and not DFT (88 atoms): 22 s on one shared H100.", "rev-vdW-DF2 force constants of an adsorbate by finite differences in our DFT code (88 atoms): 235 s on 16 vCPUs (AMD EPYC)."]}